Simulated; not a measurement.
{"formula": "CuAl2Si2O7F2", "space_group": "Pnma", "property": "relaxed structure and formation energy", "method": {"name": "r²SCAN+U (U = 3 eV on Cu)", "program": "dft", "known_error": "On oxides, oxysalts and halides of mono- and divalent Cu in our tests, each left out of the fit of its elements' energies, it missed measured formation enthalpies by 0.02 eV per atom on average. Its competing phases and elements may have used one too. Put on one zero, their energies agreed within 0.13 meV per atom in nine of ten, but about one magnetic run in fifty ended in another state."}, "notes": ["A learned potential took the relaxation's first steps, and DFT finished it. No distortion of lower symmetry was looked for, except any that an order of spins or orbitals brings, so the crystal may be unstable against one.", "The hull is built from a list of measured and predicted phases of these elements, in the same method. Most of those were relaxed by a learned potential and then loosely by DFT, which in a few left the potential's cell as it was.", "The energies of the metals with a U, and of O₂, F₂ and Cl₂, each have a shift that is fitted to measured formation enthalpies.", "A label such as O1 counts that element's sites, in the structure's order.", "Our list of phases has no other structure of this formula, so none was compared.", "In our tests on ten oxides and oxychlorides of divalent Cu, the gap in r²SCAN with a U missed measured ones by 0.4 eV on average, and was from 1.0 too narrow to 0.4 too wide.", "r²SCAN+U can choose the wrong magnetic order, or give one to a crystal that really has none."], "caution": "Some of these results are doubtful; see the notes after them.", "values": {"formation_energy_eV_per_atom": -3.036, "energy_above_hull_meV_per_atom": 0, "band_gap_eV": 2.93, "gap_is_direct": false, "least_direct_gap_eV": 2.96, "density_g_per_cm3": 3.63, "volume_Å3_per_atom": 10.59, "magnetic_order": "antiferromagnetic", "kind_of_order_is_decided_in_this_method": true, "net_moment_μB_per_formula_unit": 0.0, "dimensions_of_bonding": 3, "is_polar": false, "nearest_neighbours_Å": {"Si–O": 1.63, "Al–F": 1.81, "Cu–O": 1.95}, "neighbours": {"Cu": "5 O (2 at 1.95, 2 at 1.96 and 1 at 2.38 Å) [CuO₅ square pyramid]", "Al": "2 F at 1.81 Å and 4 O (2 at 1.86 and 2 at 1.91 Å) [AlF₂O₄ octahedron, angles 83 to 100°]", "Si": "4 O (3 at 1.63 and 1 at 1.65 Å) [SiO₄ tetrahedron]", "O1": "2 Si at 1.65 Å (124° apart) and 1 Cu at 2.38 Å", "O2": "1 Si at 1.63 Å and 2 Al at 1.91 Å", "O3 and O4": "1 Si at 1.63 Å, 1 Al at 1.86 Å and 1 Cu at 1.95 to 1.96 Å", "F": "2 Al at 1.81 Å (148° apart)"}, "shortest_distances_of_other_pairs_Å": {"Cu–Al": 2.82, "Al–Al": 2.86, "Si–Si": 2.92, "Al–Si": 3.18, "Cu–Si": 3.19}, "lowest_mixture_of_other_formulas": [{"formula": "Al2SiO4F2", "space_group": "Pnma", "share_of_atoms": 0.643, "formation_energy_eV_per_atom": -3.499, "structure_is_from": "the Materials Project"}, {"formula": "SiO2", "space_group": "P3_221", "share_of_atoms": 0.214, "formation_energy_eV_per_atom": -3.12, "structure_is_from": "the Materials Project"}, {"formula": "CuO", "space_group": "C2/c", "share_of_atoms": 0.143, "formation_energy_eV_per_atom": -0.813, "structure_is_from": "the Materials Project"}], "energy_above_that_mixture_meV_per_atom": -2}, "structure": {"cell": {"a": 8.867, "b": 14.062, "c": 4.756}, "sites": [["Cu", "4c", 0.1432, 0.25, 0.1346], ["Al", "8d", 0.1312, 0.0497, 0.0957], ["Si", "8d", 0.0618, 0.6463, 0.4043], ["O", "4c", 0.4753, 0.25, 0.7564], ["O", "8d", 0.0134, 0.5582, 0.1999], ["O", "8d", 0.0339, 0.1436, 0.3042], ["O", "8d", 0.2427, 0.6463, 0.4659], ["F", "8d", 0.2463, 0.5317, 0.8953]], "relaxed_in": "r²SCAN+U (U = 3 eV on Cu)", "before_relaxation": {"source": "a calculated one from the Materials Project", "space_group": "Pnma", "cell": {"a": 8.969, "b": 14.195, "c": 4.823}, "sites": [["Cu", "4c", 0.1454, 0.25, 0.1401], ["Al", "8d", 0.1311, 0.0498, 0.0959], ["Si", "8d", 0.0618, 0.6464, 0.4051], ["O", "4c", 0.4742, 0.25, 0.7591], ["O", "8d", 0.0141, 0.5587, 0.1985], ["O", "8d", 0.0348, 0.1432, 0.3054], ["O", "8d", 0.2426, 0.6461, 0.4683], ["F", "8d", 0.2461, 0.5312, 0.8944]]}}, "notes_on_the_results": {"notes": ["The formation energy is relative to Cu's fitted energy, fcc Al, diamond Si, O₂'s fitted energy and F₂'s fitted energy.", "The relaxed crystal is itself among the listed phases, one from the Materials Project, and the Materials Project or the COD lists a sample in its space group.", "Occupations of the d shells' natural orbitals, out of 1 for each spin, with U = 3 eV on Cu: Cu, majority 1.00 × 3, 0.99 × 2 and minority 1.00 × 3, 0.98, 0.30.", "The electrons with a U may settle in several states, and this is the lowest that a search found in this cell.", "The band gap is indirect, from the zone-boundary point k = (0.5, 0.5, 0.5) to the zone-boundary point k = (0.5, 0, 0). The least direct gap lies at a point near k = (0.47, 0, 0.41). Here k is in the reciprocal axes of the conventional cell."]}, "run_times": {"relaxation_and_ground_state": ["The learned potential PET-MAD, first guess at the structure, which DFT may not use (56 atoms): 20 s on 4 vCPUs (AMD EPYC).", "r²SCAN+U single point, 24 runs (spin-polarised): from 13 s (56 atoms, 12 k-points, light settings) to 75 s (56 atoms, 72 k-points) on 16 vCPUs (AMD EPYC), summing to 11 min.", "r²SCAN+U single point (56 atoms, 16 k-points, light settings): 20 s on 4 vCPUs (AMD EPYC).", "r²SCAN+U search for the lowest filling of the orbitals, 2 runs (56 atoms, 6 k-points, spin-polarised, light settings): 64 s to 5.3 min each on 4 vCPUs (AMD EPYC).", "r²SCAN+U relaxation (56 atoms, 16 k-points, spin-polarised, 5 steps): 38 s on 16 vCPUs (AMD EPYC).", "r²SCAN+U single point with band energies, 2 runs (56 atoms, 72 k-points, spin-polarised): 2.4 min (bands at 80 k-points) and 3.1 min (bands at 88 k-points) on 16 vCPUs (AMD EPYC).", "Together these used 5.1 vCPU-hours."]}}